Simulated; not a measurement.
{"formula": "Cs2BaCu2F7", "space_group": "I4/mmm", "property": "altermagnetism and spin splitting", "method": {"name": "r²SCAN+U (U = 3 eV on Cu)", "program": "dft", "known_error": "Its classing of a given order agreed with a second analysis for all 137 antiferromagnets in our tests, so it is as sure as the calculated order and structure."}, "notes": ["The remaining notes are on the crystal's structure and ground state.", "In our tests on five chlorides and bromides, the gap in r²SCAN with a U was up to 1.5 eV too narrow. We have tested no fluoride, whose gap may be several eV too narrow.", "r²SCAN+U can choose the wrong magnetic order, or give one to a crystal that really has none."], "caution": "The crystal's structure or ground state is in some doubt; see the notes after the results.", "structure": {"cell": {"a": 4.304, "c": 22.151}, "sites": [["Cs", "4e", 0, 0, 0.1813], ["Ba", "2a", 0, 0, 0], ["Cu", "4e", 0, 0, 0.4087], ["F", "2b", 0, 0, 0.5], ["F", "4e", 0, 0, 0.3191], ["F", "8g", 0, 0.5, 0.0797]], "relaxed_in": "r²SCAN+U (U = 3 eV on Cu)", "starting_structure": "a calculated one from the Alexandria database"}, "values": {"is_altermagnet": false, "largest_spin_moment_within_a_sphere_μB": 0.4}, "ground_state": {"method": "r²SCAN+U", "program": "dft", "energy_above_hull_meV_per_atom": 57, "magnetic_order": "antiferromagnetic"}, "notes_on_the_results": {"notes": ["In the calculated order, spins are parallel out to 4.04 Å, and opposed in all of the Cu–Cu pairs at 4.30 Å and in all at 5.91 Å. The real crystal's pattern can be another.", "It isn't an altermagnet, since a translation takes one spin's atoms to the other's, which makes the two spins' bands the same at every k-point. None of the orders that were searched is one.", "The remaining notes are on the crystal's structure and ground state.", "The lowest calculated mixture of competing phases rests on the fitted energy of Cu, with which that metal's compounds are usually off by 0.1 eV for each of its atoms, and seldom by over 0.3. Alloys and other metal-rich compounds of Cu are left out in r²SCAN+U, and one of them might lower the mixture."]}}